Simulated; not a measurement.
{"formula": "La2Au12Si7", "space_group": "P-3", "property": "Mössbauer parameters", "of": {"nucleus": "197Au"}, "method": {"name": "r²SCAN", "program": "dft", "known_error": "Those of linear gold(I) were 11 to 38% too small, and those of square-planar gold(III) up to 1.9 mm/s off, most of all where the measured one is near zero."}, "notes": ["Spin–orbit coupling is left out, which can move the gradients at and beside Au. In our tests it moved some heavy elements' by next to nothing, and Bi's in Bi₂Se₃ by over half.", "The line was fitted to shifts from −1.47 to +2.45 mm/s, so one outside that range may be further off."], "structure": {"cell": {"a": 10.043, "c": 4.448}, "sites": [["La", "2d", "1/3", "2/3", 0.2612], ["Au", "6g", 0.0683, 0.4538, 0.7459], ["Au", "6g", 0.1233, 0.2612, 0.2926], ["Si", "1a", 0, 0, 0], ["Si", "6g", 0.1096, 0.7153, 0.7835]], "relaxed_in": "r²SCAN", "starting_structure": "a calculated one from the Alexandria database"}, "values": {"sites": {"Au1": {"isomer_shift_mm_per_s": null, "quadrupole_splitting_mm_per_s": 1.3, "Vzz_1e21_V_per_m2": 11.3, "asymmetry": 0.71, "Vzz_axis": "at 80° to its shortest bond (to Si)"}, "Au2": {"isomer_shift_mm_per_s": null, "quadrupole_splitting_mm_per_s": -1.29, "Vzz_1e21_V_per_m2": -11.5, "asymmetry": 0.61, "Vzz_axis": "at 35° to its shortest bond (to Si)"}}}, "ground_state": {"method": "r²SCAN", "program": "dft", "energy_above_hull_meV_per_atom": 71, "magnetic_order": "none"}, "notes_on_the_results": {"notes": ["The parameters are for atoms at rest. Velocities are for the γ ray of 77.3 keV. The splitting has the sign of eQVzz, for the ground level's tabulated quadrupole moment Q of +547 mb (Stone, IAEA, INDC(NDS)-0833, 2021). A site's number counts its element's sites in the structure's order.", "At Au1 the isomer shift comes out as +2.72 mm/s.", "At Au2 the isomer shift comes out as +2.71 mm/s.", "By Löwdin's projections in the DFT code, Au1's d orbitals hold 9.58 electrons, and dxy + dx²−y² − (dxz + dyz)/2 − dz² is −0.05, with z along the axis of Vzz; Au2's d orbitals hold 9.59 electrons, and dxy + dx²−y² − (dxz + dyz)/2 − dz² is +0.05, with z along the axis of Vzz. These counts move charge from anions to cations, so they compare only between sites with like neighbours, and to about 0.03 electron. A positive imbalance makes Vzz more positive, but uneven p orbitals, which aren't counted, often outweigh it.", "The isomer shift is against a source in Pt, from the density at the nucleus by a straight line that is fitted to the measured shifts of 12 sites. It misses those by nearly a fifth of their range, so the shift isn't given as a value."]}, "run_times": {"this_property": ["r²SCAN single point with electric field gradients (21 atoms, 648 k-points): 88 s on 16 vCPUs (Intel Xeon).", "r²SCAN single point with electric field gradients on a coarser k-mesh as a check (21 atoms, 275 k-points): 2.5 min on 4 vCPUs (Intel Xeon).", "r²SCAN single point (21 atoms, 275 k-points): 38 s on 16 vCPUs (Intel Xeon).", "Together these used 44 vCPU-minutes."]}}